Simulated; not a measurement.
{"formula": "ScTaO4", "space_group": "Pnc2", "property": "lattice thermal conductivity", "of": {"temperature_K": 300}, "method": {"name": "the phonons' Boltzmann equation with three-phonon, four-phonon and isotope scattering, and wave-like tunnelling between branches, on forces from r²SCAN", "program": "The DFT code, phono3py 4.13 and FourPhonon 1.3, with our own scripts for the force constants", "known_error": "In our test of r²SCAN near 300 K on 44 crystals that are bonded in three dimensions, it lay typically 13% above single crystals' measured values and 50% above polycrystals', and one in ten was off by a factor of 2."}, "notes": ["The crystal is taken as perfectly ordered, and any mixing of its elements on one kind of site, as in a solid solution, would usually lower the conductivity, and greatly if their masses differ widely.", "The conductivity is a mean over directions, for the perfect lattice as it is at 0 K, whether or not that survives to this temperature.", "The force constants were fitted to the forces in 118 randomly displaced supercells, with Born charges found by perturbation theory with r²SCAN.", "The strongest bonds set the cubic forces' share, which says little of a loosely held atom.", "The carriers' medians are weighted by the heat that each mode carries, and that of the free path needn't be the product of the other two. These medians follow whichever modes still carry the heat, so more scattering can raise them.", "Branches are counted from the lowest at each wavevector.", "The phonons' mesh has 729 wavevectors, and a listed mode's share of the heat is that of all its equivalent wavevectors together. The modes nearest Γ also stand for the longer waves that the mesh misses, so their shares, and those of the lowest frequencies, depend on the mesh.", "Tunnelling between branches is in the conductivity, and is left out of the shares of the heat and of the medians.", "The grains' walls are taken to scatter every phonon. The values by axis within one grain have the bulk crystal's tunnelling.", "An element's sites are numbered in the order in which the structure lists them.", "Wavevectors q are in the reciprocal axes of the conventional cell.", "The values leave out spin–orbit coupling.", "The remaining notes are on the crystal's structure and ground state.", "In a wide-gap oxide of Ti, V, Nb, Ta, Mo or W, the gap in r²SCAN is typically 0 to 15% below the measured edge of absorption, by our tests."], "values": {"conductivity_W_per_m_K": 9.4, "conductivity_by_axis_W_per_m_K": {"a": 9.6, "b": 10, "c": 8.5}, "isotopically_pure_conductivity_W_per_m_K": 9.4, "conductivity_in_100_nm_grains_W_per_m_K": 5.8, "conductivity_by_axis_within_one_100_nm_grain_W_per_m_K": {"a": 5.8, "b": 6.3, "c": 5.4}, "frequency_below_which_heat_is_carried_in_100_nm_grains_cm-1": {"50%": 89, "90%": 264}, "percent_of_heat_by_the_lowest_three_branches_in_100_nm_grains": 66, "lattice_thermal_diffusivity_mm2_per_s": 3.5, "isochoric_heat_capacity_MJ_per_m3_K": 2.66, "heat_carriers": {"median_free_path_nm": 58, "median_speed_km_per_s": 3.0, "median_lifetime_ps": 15, "percent_of_heat_capacity_that_carries_half_the_heat": 0.86}, "frequency_below_which_heat_is_carried_cm-1": {"50%": 67, "90%": 212}, "percent_of_heat_by_frequency_cm-1": {"0 to 50": 35, "50 to 100": 38, "100 to 150": 11, "150 to 200": 5, "200 to 250": 4, "250 to 300": 2, "over 300": 5}, "percent_of_heat_by_branch": {"1": 31, "2": 25, "3": 23, "4": 2, "5": 3, "6": 2, "7 to 36": 14}, "modes_that_carry_the_most_heat": [{"branch": 3, "at": "q = (0, 1/9, 0)", "equivalent_wavevectors": 2, "frequency_cm-1": 49, "speed_km_per_s": 6.1, "lifetime_ps": 48, "percent_of_heat": 3.3}, {"branch": 2, "at": "q = (1/9, 0, 0)", "equivalent_wavevectors": 2, "frequency_cm-1": 28, "speed_km_per_s": 3.8, "lifetime_ps": 110, "percent_of_heat": 2.7}, {"branch": 1, "at": "q = (1/9, 0, 1/9)", "equivalent_wavevectors": 4, "frequency_cm-1": 35, "speed_km_per_s": 3.5, "lifetime_ps": 76, "percent_of_heat": 2.5}, {"branch": 3, "at": "q = (1/9, 0, 0)", "equivalent_wavevectors": 2, "frequency_cm-1": 47, "speed_km_per_s": 6.2, "lifetime_ps": 39, "percent_of_heat": 2.5}, {"branch": 1, "at": "q = (0, 1/9, 1/9)", "equivalent_wavevectors": 4, "frequency_cm-1": 30, "speed_km_per_s": 2.9, "lifetime_ps": 100, "percent_of_heat": 2.4}, {"branch": 3, "at": "q = (0, 0, 1/9)", "equivalent_wavevectors": 2, "frequency_cm-1": 41, "speed_km_per_s": 6.2, "lifetime_ps": 43, "percent_of_heat": 2.3}, {"branch": 1, "at": "q = (1/9, 1/9, 1/9)", "equivalent_wavevectors": 8, "frequency_cm-1": 36, "speed_km_per_s": 2.9, "lifetime_ps": 52, "percent_of_heat": 2.3}, {"branch": 2, "at": "q = (0, 1/9, 0)", "equivalent_wavevectors": 2, "frequency_cm-1": 30, "speed_km_per_s": 3.9, "lifetime_ps": 77, "percent_of_heat": 2.1}], "heat_capacity_weighted_anharmonic_linewidth_percent_of_frequency": 1.6, "cubic_forces_at_classical_thermal_displacements_percent_of_harmonic": 14, "four_phonon_percent_of_heat_carrying_phonons_scattering": 3, "tunnelling_percent_of_conductivity": 4}, "structure": {"cell": {"a": 5.141, "b": 4.781, "c": 5.686}, "sites": [["Sc", "2a", 0, 0, 0], ["Ta", "2b", 0.5, 0, 0.354], ["O", "4c", 0.1862, 0.212, 0.2857], ["O", "4c", 0.342, 0.738, 0.5638]], "relaxed_in": "r²SCAN", "starting_structure": "a calculated one from the Alexandria database"}, "ground_state": {"method": "r²SCAN", "program": "dft", "energy_above_hull_meV_per_atom": 17, "magnetic_order": "none"}, "notes_on_the_results": {"notes": ["The conductivity would be 3% higher without four-phonon scattering, and unchanged in the relaxation-time approximation.", "Our own correction for the longest sound waves, which phono3py's mesh samples poorly, gives 14% of the conductivity.", "Tunnelling isn't calculated again for the mean values without four-phonon scattering, with one isotope of each element and in grains, but is held at 0.41 W/(m K).", "By the fitted force constants, the lowest optical mode at Γ is 138 cm⁻¹, moving the atoms mostly along b, with 69% of its kinetic energy on Ta, 20% on Sc and 12% on O; and the lowest mode of the waves that double the cell, at q = (1/2, 0, 0), is 74 cm⁻¹, moving the atoms mostly along c, with 87% of its kinetic energy on Ta and 12% on O (10% on O2).", "A separate calculation of its harmonic spectrum, by frozen waves, found no imaginary mode at its own wavevectors.", "The remaining notes are on the crystal's structure and ground state.", "The crystal lies 17 meV per atom above another structure of this formula, one from the Materials Project in space group P2/c."]}, "run_times": {"this_property": ["Drawing of randomly displaced supercells: 2 s on 4 vCPUs (AMD EPYC).", "r²SCAN single point, 36 runs: from 9 s (60 atoms, 2×2×2 k-mesh) to 17 s (60 atoms, 12 k-points) on 16 vCPUs (AMD EPYC), summing to 7.7 min.", "r²SCAN single point, 86 runs: from 11 s (36 atoms, 2×2×2 k-mesh) to 36 s (60 atoms, 6 k-points) on 4 vCPUs (AMD EPYC), summing to 28 min.", "r²SCAN DFPT permittivity and Born charges with their ground state (12 atoms, 72 k-points, further k-points of its own for the field's response): 8 s on 16 vCPUs (AMD EPYC).", "phono3py and FourPhonon, phonon Boltzmann transport with three-phonon scattering and randomly sampled four-phonon processes, after a fit of force constants to given forces (12 atoms, 729 three-phonon q-points): 3.4 min on 16 vCPUs (AMD EPYC).", "Together these used 4.9 vCPU-hours."]}}